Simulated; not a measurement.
{"film": "hydrogenated amorphous silicon, with 10% H", "guest": "Tl", "charge": "+1", "method": "Plane-wave PAW DFT in our DFT code, at Γ, in fixed periodic cells with one added atom of the guest. Many starts were proposed by a learned potential, and r²SCAN found every structure here, with a cutoff of 330 eV, coarse grids and a held total spin. Energies are single points at those structures, with a free spin and the program's search for lower electronic states, in r²SCAN, r²SCAN+rVV10 and PBEsol at 570 eV, and in HSE06 and DD-PBE0 at 510 eV. (The cutoffs are smooth, and the program's warnings quote their upper ends, 10% higher.) Another method may prefer another site, spin or path than r²SCAN's. DD-PBE0 is PBE0 with 1/ε∞ of exact exchange, here 0.09. A full shell with a wide gap was tested for a magnetic state only in r²SCAN. There is no spin–orbit coupling, and no thermal or zero-point term. A cell's highest filled and lowest empty Kohn–Sham levels are given where they lie at the guest, shifted for its images, which can put them outside the gap.", "cells": "The film is modelled by 6 periodic cells, with no surface, which were chosen from 20 for a low energy, a wide gap and few dangling bonds. First learned NEP potentials quenched them from the melt at a median rate of about 20 K/ps and a chosen density, with springs against gas molecules, and the learned PET-MAD-S 1.6 annealed those. r²SCAN, in an earlier build of our DFT code, then aged each by keeping whichever of over 100 local disturbances lowered it, and r²SCAN+rVV10 relaxed it to zero stress. This record uses 3 of them.", "check_against_measurements": "This has only loose comparisons, with trap-limited diffusion in amorphous silicon without hydrogen. r²SCAN's barriers of Cu⁺, Ag⁺ and Li⁺ are 9%, 27% and 41% under those, and neutral Au's is 29% over. In the method's main check, which it missed, singly charged ions' barriers in SiO₂ and As₂Se₃ were about a quarter too low.", "known_errors": "Cells' barriers scatter by a median 21% of their mean. A missed chain leaves a barrier too high, and a missed site too low. Searched twice as hard from another seed, 11 barriers under 2.8 eV moved by a mean of 7% (37% at worst). Higher ones are usually too high: 11 moved by a mean of 12% (39% at worst), mostly downwards. The RPA, at r²SCAN's structures, differed from 113 full shells' barriers by a mean of 4%, and VASP's r²SCAN from 14 barriers by 1%. In cells four times as large, 9 barriers at charge +1 moved by a mean of 1.4%, and 3 other saddles weren't found again. Real films have rarer and deeper traps, and other defects, than a few small cells do.", "film_alone": {"atoms_in_a_cell": {"H": 12, "Si": 108}, "density_g_per_cm3": 2.16, "r²SCAN_permittivity_at_Γ_as_a_median_of_three_cells": {"static": 11.52, "optical": 11.04}, "gap_at_Γ_eV": {"r²SCAN": 1.27, "r²SCAN+rVV10": 1.26, "PBEsol": 1.04, "HSE06": 1.65, "DD-PBE0": 1.51}}, "definitions": "A cell's barrier is the highest top on the lowest chain of hops found that takes the guest from its lowest site to a site at least 10 Å away, and counts from the lowest site. The search, in r²SCAN, pulled the guest from the low sites in many directions, ran elastic bands between some of them, converged the saddles that mattered, and relaxed to both sides of each. The other methods were run only at the first site and r²SCAN's one or two highest tops, so they can miss their own highest. It's that atom's own barrier, with no field and no other defect. The charge is the whole cell's, and the barrier has no correction for its images. The film's strain energy is that of its atoms as they stand, with the guest taken away, over the untouched film. Its lasting change compares the last site with the first, each emptied and relaxed. Two of the film's atoms count as bonded up to 0.33 Å over their covalent radii's sum, unless both are Si, Ge, B or P and they share two or more N, O or C neighbours. A bond is listed as broken or made only if their distance also changes by over 0.5 Å, and a metal's contacts with metals, Si or Ge aren't listed.", "this_charge's_mean_energy_over_the_stablest_at_mid-gap_eV": {"r²SCAN": 0.0, "HSE06": 0.0}, "mean_barrier_eV": {"r²SCAN": 2.97, "r²SCAN+rVV10": 2.96, "PBEsol": 2.37, "HSE06": 2.96, "DD-PBE0": 2.81}, "methods_spread_percent_of_r²SCAN's": 20, "methods_agree_on_the_cells'_order": false, "rates": {"about": "log₁₀ of the rate a second of such a move, from each method's mean barrier, with an assumed prefactor of 10¹³ a second, no field, and the film and the charge unchanged. An error of 0.2 eV is 1.5 powers of ten at 400 °C.", "100 °C": {"r²SCAN": -27.1, "r²SCAN+rVV10": -27.0, "PBEsol": -19.0, "HSE06": -27.0, "DD-PBE0": -25.0, "r²SCAN's_slowest_and_fastest_cells": [-28.6, -26.1]}, "400 °C": {"r²SCAN": -9.2, "r²SCAN+rVV10": -9.2, "PBEsol": -4.7, "HSE06": -9.2, "DD-PBE0": -8.0, "r²SCAN's_slowest_and_fastest_cells": [-10.0, -8.7]}}, "by_cell": {"cell 1": {"search": "5 paths that a learned potential proposed, 145 pulls and 17 bands met 78 sites and 0 converged saddles, in 13,593 force calls, of which the last 5,583 gained little or nothing.", "barrier_eV": {"r²SCAN": 3.08, "r²SCAN+rVV10": 3.05, "PBEsol": 2.35, "HSE06": 3.03, "DD-PBE0": 2.88}, "r²SCAN": {"lowest_site": {"film's_bonds_changed": {"broken": {"Si–H": 1, "Si–Si": 1}, "made": {"Si–H": 1, "Si–Si": 1}}, "neighbours_Å": "Si 3.06", "cell's_moment_μB": 0, "film's_strain_energy_eV": 0.09, "atoms_within_3.6_Å_of_the_guest_xyz": "H -0.91 1.58 -1.84; H -1.45 -0.45 2.21; H -2.04 -1.77 -1.26; H 0.11 -1.75 -2.47; Si 2.17 1.05 1.89; H 1.31 1.04 -2.85; Si 2.74 -2.05 -0.47; Si 1.58 -1.93 -2.56"}, "highest_top": {"distance_from_the_lowest_site_Å": 8.7, "film's_bonds_changed_since_then": {"broken": {"Si–H": 1, "Si–Si": 2}, "made": {"Si–H": 1, "Si–Si": 2}}, "neighbours_Å": "Si 2.54, Si 2.72, Si 2.73, Si 2.94, Si 3.07", "cell's_moment_μB": 0, "film's_strain_energy_eV": 3.0, "atoms_within_3.6_Å_of_the_guest_xyz": "Si -1.29 1.13 1.88; Si 1.74 0.78 -1.94; Si 0.15 -1.61 -2.20; Si 2.93 0.05 0.09; Si -2.61 -0.77 1.42; Si 0.54 -3.13 -0.46; Si -1.50 -2.78 0.88; Si 2.48 -2.23 0.67; Si 0.62 1.09 3.22; Si 0.18 2.54 -2.39"}, "hops": [{"top_eV": 2.25, "top_is": "the highest point of a pull or a band, as no saddle converged", "neighbours_at_the_top_Å": "H 2.12", "next_site_eV": 0.01, "neighbours_there_Å": "none (the nearest is H at 2.51)", "guest_moves_Å": 1.6, "film's_largest_move_Å": 2.6}, {"top_eV": 2.62, "top_is": "the highest point of a pull or a band, as no saddle converged", "neighbours_at_the_top_Å": "Si 2.65, Si 3.10, Si 3.16", "next_site_eV": 1.7, "neighbours_there_Å": "Si 2.69, Si 2.81, Si 2.85, Si 2.88, Si 2.97, Si 2.98, Si 2.98, Si 3.06, Si 3.07", "guest_moves_Å": 8.8, "film's_largest_move_Å": 0.3, "lesser_sites_passed": 2}, {"top_eV": 2.76, "top_is": "the highest point of a pull or a band, as no saddle converged", "neighbours_at_the_top_Å": "Si 2.67, Si 2.69, Si 2.97, Si 2.99, Si 3.00, Si 3.02, Si 3.12", "next_site_eV": 2.24, "neighbours_there_Å": "Si 2.58, Si 2.58, Si 2.73, Si 2.82", "guest_moves_Å": 1.9, "film's_largest_move_Å": 2.1}, {"top_eV": 3.08, "top_is": "the highest point of a pull or a band, as no saddle converged", "neighbours_at_the_top_Å": "Si 2.54, Si 2.72, Si 2.73, Si 2.94, Si 3.07", "next_site_eV": 1.86, "neighbours_there_Å": "Si 2.59, Si 2.59, Si 2.85, Si 2.92, Si 3.06", "guest_moves_Å": 1.3, "film's_largest_move_Å": 1.8, "lesser_sites_passed": 1}, {"top_eV": 2.77, "top_is": "the highest point of a pull or a band, as no saddle converged", "neighbours_at_the_top_Å": "Si 2.57, Si 2.65, Si 2.74, Si 2.94, Si 3.09", "next_site_eV": 1.8, "neighbours_there_Å": "Si 2.59, Si 2.61, Si 2.88, Si 2.94, Si 3.02", "guest_moves_Å": 0.1, "film's_largest_move_Å": 1.3}, {"top_eV": 2.33, "top_is": "the highest point of a pull or a band, as no saddle converged", "neighbours_at_the_top_Å": "Si 2.58, Si 2.72, Si 2.80, Si 2.97, Si 2.98", "next_site_eV": 2.21, "neighbours_there_Å": "Si 2.57, Si 2.59, Si 2.98, Si 3.08", "guest_moves_Å": 0.9, "film's_largest_move_Å": 1.3}], "film's_bonds_changed_at_the_end": {"broken": {"Si–H": 1, "Si–Si": 2}, "made": {"Si–H": 1, "Si–Si": 1}}, "lasting_change_in_the_film_eV": -0.05}}, "cell 2": {"search": "6 paths that a learned potential proposed, 145 pulls and 10 bands met 64 sites and 0 converged saddles, in 11,482 force calls, of which the last 5,534 gained little or nothing.", "barrier_eV": {"r²SCAN": 2.93, "r²SCAN+rVV10": 2.95, "PBEsol": 2.64, "HSE06": 2.97, "DD-PBE0": 2.88}, "r²SCAN": {"lowest_site": {"film's_bonds_changed": "none", "neighbours_Å": "Si 2.96, Si 3.02", "cell's_moment_μB": 0, "film's_strain_energy_eV": 0.11, "atoms_within_3.6_Å_of_the_guest_xyz": "Si -1.28 -0.30 2.66; Si 1.25 1.28 -2.43; Si 1.71 2.36 1.35; Si 1.07 -1.21 -2.78; Si 1.57 -2.67 -0.93; Si -1.55 -2.41 1.62; Si -2.30 1.62 1.70; Si -0.60 3.20 1.22; Si -0.87 2.25 -2.56; Si 3.36 0.48 1.04; Si -2.47 0.62 -2.54"}, "highest_top": {"distance_from_the_lowest_site_Å": 8.8, "film's_bonds_changed_since_then": {"broken": {"Si–Si": 2}, "made": {"Si–Si": 2}}, "neighbours_Å": "Si 2.57, Si 2.64, Si 2.75, Si 2.83, Si 2.84, Si 2.96, Si 3.06", "cell's_moment_μB": 0, "film's_strain_energy_eV": 1.51, "atoms_within_3.6_Å_of_the_guest_xyz": "Si -0.30 2.50 0.51; Si 0.97 -1.69 -1.78; H 1.59 -1.77 1.17; Si 0.50 -2.64 0.58; Si -1.64 0.85 2.15; Si -1.38 -1.59 1.90; H 1.60 -0.08 2.37; Si 1.92 0.58 -2.19; Si 0.45 2.43 -1.81"}, "hops": [{"top_eV": 2.08, "top_is": "the highest point of a pull or a band, as no saddle converged", "neighbours_at_the_top_Å": "Si 2.71, Si 2.75, Si 2.96, Si 2.97, Si 3.10", "next_site_eV": 1.74, "neighbours_there_Å": "Si 2.52, Si 2.72, Si 2.77, Si 3.08", "guest_moves_Å": 2.5, "film's_largest_move_Å": 1.4}, {"top_eV": 2.58, "top_is": "the highest point of a pull or a band, as no saddle converged", "neighbours_at_the_top_Å": "Si 2.68, Si 2.82, Si 2.83, Si 2.86, Si 2.90, Si 2.93, Si 2.96, Si 3.02", "next_site_eV": 0.95, "neighbours_there_Å": "Si 2.84, Si 2.87, Si 2.91, Si 2.92, Si 3.00, Si 3.10", "guest_moves_Å": 4.1, "film's_largest_move_Å": 1.4, "lesser_sites_passed": 1}, {"top_eV": 2.23, "top_is": "the highest point of a pull or a band, as no saddle converged", "neighbours_at_the_top_Å": "Si 2.71, Si 2.83, Si 2.84, Si 2.86, Si 2.87, Si 2.89, Si 2.92, Si 3.08", "next_site_eV": 1.67, "neighbours_there_Å": "Si 2.60, Si 2.63, Si 2.84, Si 3.00, Si 3.06, Si 3.09, Si 3.11, Si 3.13", "guest_moves_Å": 3.0, "film's_largest_move_Å": 1.5}, {"top_eV": 2.2, "top_is": "the highest point of a pull or a band, as no saddle converged", "neighbours_at_the_top_Å": "Si 2.78, Si 2.83, Si 2.92, Si 3.01, Si 3.01, Si 3.06, Si 3.09", "next_site_eV": 0.09, "neighbours_there_Å": "Si 2.97, Si 3.01, Si 3.09", "guest_moves_Å": 3.3, "film's_largest_move_Å": 1.5}, {"top_eV": 1.72, "top_is": "the highest point of a pull or a band, as no saddle converged", "neighbours_at_the_top_Å": "Si 2.80, Si 2.97, Si 3.05, Si 3.13", "next_site_eV": 0.54, "neighbours_there_Å": "Si 2.96, Si 3.02, Si 3.03, Si 3.08, Si 3.13", "guest_moves_Å": 0.2, "film's_largest_move_Å": 1.3}, {"top_eV": 2.93, "top_is": "the highest point of a pull or a band, as no saddle converged", "neighbours_at_the_top_Å": "Si 2.57, Si 2.64, Si 2.75, Si 2.83, Si 2.84, Si 2.96, Si 3.06", "next_site_eV": 0.76, "neighbours_there_Å": "H 2.10, Si 2.82, Si 3.00, Si 3.03", "guest_moves_Å": 4.8, "film's_largest_move_Å": 0.4}], "film's_bonds_changed_at_the_end": {"broken": {"Si–Si": 2}, "made": {"Si–Si": 2}}, "lasting_change_in_the_film_eV": 0.22}}, "cell 3": {"search": "3 paths that a learned potential proposed, 306 pulls (52 of them drawing together atoms of the film that had lost a bond) and 20 bands met 140 sites and 1 converged saddles, in 27,767 force calls, of which the last 7,719 gained little or nothing.", "barrier_eV": {"r²SCAN": 2.89, "r²SCAN+rVV10": 2.88, "PBEsol": 2.14, "HSE06": 2.88, "DD-PBE0": 2.67}, "r²SCAN": {"lowest_site": {"film's_bonds_changed": {"broken": {"Si–H": 1, "Si–Si": 5}, "made": {"Si–H": 1, "Si–Si": 5}}, "neighbours_Å": "none (the nearest is H at 2.54)", "cell's_moment_μB": 0, "film's_strain_energy_eV": -1.5, "atoms_within_3.6_Å_of_the_guest_xyz": "H -1.62 -0.55 -1.88; Si 1.82 -1.65 2.12; Si 2.90 -0.22 -1.47; Si -1.35 -3.13 -0.11; Si -1.88 -2.02 -2.06; Si 1.41 2.99 1.05; Si 2.92 1.85 -0.40; Si 0.56 -3.26 1.09"}, "highest_top": {"distance_from_the_lowest_site_Å": 8.5, "film's_bonds_changed_since_then": {"broken": {"Si–Si": 1}}, "neighbours_Å": "Si 2.64, Si 2.66, Si 2.85, Si 2.87, Si 2.96, Si 3.07, Si 3.13", "cell's_moment_μB": 0, "film's_strain_energy_eV": -0.17, "atoms_within_3.6_Å_of_the_guest_xyz": "Si -1.17 0.47 2.32; Si 2.56 -0.16 -0.71; Si 0.94 -0.17 -2.69; Si -1.46 -0.72 -2.37; Si -2.45 1.58 0.53; H 2.58 -1.61 -0.36; Si -0.99 -1.96 2.14; Si -3.05 -0.43 -0.58; Si 2.68 1.02 1.37; Si 0.85 1.57 2.82"}, "hops": [{"top_eV": 2.59, "top_is": "the highest point of a pull or a band, as no saddle converged", "neighbours_at_the_top_Å": "H 2.22, H 2.23, Si 2.75, Si 3.02", "next_site_eV": 1.17, "neighbours_there_Å": "Si 2.84, Si 2.92, Si 2.98, Si 3.06", "guest_moves_Å": 6.0, "film's_largest_move_Å": 0.2}, {"top_eV": 2.13, "top_is": "the highest point of a pull or a band, as no saddle converged", "neighbours_at_the_top_Å": "Si 2.82, Si 2.86, Si 2.99, Si 3.00, Si 3.05", "next_site_eV": 1.87, "neighbours_there_Å": "Si 2.77, Si 2.90, Si 2.98, Si 3.02, Si 3.16, Si 3.16", "guest_moves_Å": 2.6, "film's_largest_move_Å": 0.8}, {"top_eV": 2.89, "top_is": "the highest point of a pull or a band, as no saddle converged", "neighbours_at_the_top_Å": "Si 2.64, Si 2.66, Si 2.85, Si 2.87, Si 2.96, Si 3.07, Si 3.13", "next_site_eV": 1.56, "neighbours_there_Å": "Si 2.90, Si 2.92, Si 2.99, Si 2.99, Si 3.02, Si 3.03, Si 3.04", "guest_moves_Å": 3.4, "film's_largest_move_Å": 1.2}, {"top_eV": 2.62, "top_is": "the highest point of a pull or a band, as no saddle converged", "neighbours_at_the_top_Å": "Si 2.74, Si 2.77, Si 2.82, Si 2.84, Si 2.84, Si 2.93, Si 3.04", "next_site_eV": 2.05, "neighbours_there_Å": "Si 2.69, Si 2.79, Si 2.88, Si 2.88, Si 2.90, Si 3.09", "guest_moves_Å": 2.6, "film's_largest_move_Å": 1.4}], "film's_bonds_changed_at_the_end": "none", "lasting_change_in_the_film_eV": 0.0}}}, "doubts": ["Some of these results are doubtful; see the notes after them."], "notes_on_the_results": {"doubts": ["The highest top in cell 1 is the highest point of a pull or a band, as no saddle converged, so it's rough, and more often too high than too low.", "The highest top in cell 2 is the highest point of a pull or a band, as no saddle converged, so it's rough, and more often too high than too low.", "At the highest top in cell 3, in r²SCAN, r²SCAN+rVV10, PBEsol and HSE06, a hole lies in the film, or in a new bond between its anions.", "At the highest top in cell 3, the program questions the state or energy in HSE06 and DD-PBE0 (gap_may_close).", "The highest top in cell 3 is the highest point of a pull or a band, as no saddle converged, so it's rough."]}, "run_times": ["further relaxations at one charge, in r²SCAN at the searches' cutoff, in our DFT code, 3 runs (121 atoms): 117 to 128 s each on one H100.", "a stretch of the search for hops, in r²SCAN at the searches' cutoff, in our DFT code, 6 runs (121 atoms): 297 to 2,171 s each on one H100.", "searches for saddles and their ends with a learned potential, and not DFT, 6 runs (121 atoms): 265 to 349 s each on one shared H100.", "saddles from proposed paths, in r²SCAN at the searches' cutoff, in our DFT code, 3 runs (121 atoms): 256 to 311 s each on one H100.", "bands that could complete a lower chain, in r²SCAN at the searches' cutoff, in our DFT code, 3 runs (121 atoms): 34 to 58 s each on one H100.", "single points in r²SCAN, with the search for lower states, in our DFT code, 12 runs (120 to 121 atoms): 81 to 986 s each on 8 vCPUs (AMD EPYC 9755).", "single points in r²SCAN, then r²SCAN+rVV10, then PBEsol, with the search for lower states, in our DFT code, 6 runs (121 atoms): 201 to 669 s each on 8 vCPUs (AMD EPYC 9755).", "single points in HSE06, then DD-PBE0, with the search for lower states, in our DFT code, 6 runs (121 atoms): 25 to 38 s each on one H100.", "relaxations of the film with the guest taken out, in r²SCAN at the searches' cutoff, in our DFT code, 3 runs (120 atoms): 1,713 to 2,219 s each on 4 vCPUs (AMD EPYC 9755)."]}